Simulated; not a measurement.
{"fragment": "MoO2(CH3)I", "formula": "MoCH3O2I", "face": "Mo(321)", "about": "Part of a network of reactions for the thermal atomic layer deposition of Mo on itself. The slab was cut from the crystal at rev-vdW-DF2's lattice (a = 3.149 Å), and is 8.2 Å thick, with its lowest 45% of atoms held. It has narrow (110) terraces, between close-packed steps. In rev-vdW-DF2's tests of this slab with Cl, CO and an adatom, a finer k-mesh than the energies' moved an energy of adsorption by up to 0.02 eV (0.9%), a wider cell (where the site was the same) by 0.010 eV (0.5%), and more held layers by 0.007 eV (0.4%), where the percentages are of those energies' mean size.", "method": "Plane-wave PAW DFT. rev-vdW-DF2 made the structures and vibrations, from starts that learned potentials proposed, and r²SCAN+rVV10, optB88-vdW and RPBE are single points on those structures. optB88-vdW is close kin to rev-vdW-DF2, so their agreement shows little, and RPBE has no dispersion, so it binds large fragments too weakly. A star marks what is adsorbed. Each fragment is alone in its cell on a clean face, where a film that grows is crowded and rough. Energies are electronic, with no zero-point energy unless they say so. The slab is Mo66, with its lowest 30 atoms held, in a cell of 1.11 nm² by 25 Å, with a dipole correction. Its k-mesh is 2×2 shifted for structures and 3×3 for energies, which are extrapolated from a Gaussian smearing of 0.2 eV. Each energy had a search for lower electronic states. rev-vdW-DF2's also tested for a magnet, and the other methods have spin only where it found one. Free molecules and solids were relaxed in rev-vdW-DF2 too, in cells and meshes of their own, and each method has one cutoff for them and the slab. Atoms count as bonded within 1.22 times the sum of their covalent radii plus 0.1 Å, and hollows of different stacking aren't told apart. Wavenumbers are with the slab held still, so by the reduced mass the stretch of a bond to one of its atoms is too low, by up to about half where that atom is much the lighter.", "search": "The learned potential PET-MAD relaxed 112 starts, which were made by docking it at random sites. It then tried 96 changes to the lowest. Another learned potential relaxed 144 more starts. DFT relaxed 6 of the proposed structures.", "known_errors": ["Against 9 binding energies of H, O and small molecules on Ru, Rh and Ir, derived from measurements, the mean absolute error was 0.33 eV (29% of the mean size) in rev-vdW-DF2, 0.49 (43%) in r²SCAN+rVV10, 0.33 (29%) in optB88-vdW and 0.29 (25%) in RPBE. In rev-vdW-DF2, all of them were too strong. RPBE's error is mostly that of NH₃ and two alkanes, which it binds too weakly or not at all. In rev-vdW-DF2, 7 differences between them of over 0.2 eV (0.61 on average) were 25% off, and 100% had the right sign. So rev-vdW-DF2 missed our pass mark (0.2 eV and 25%, with differences under 50% off and 85% right in sign). Trends between faces are barely tested. No measured case had a halogen, a precursor or a large ligand, or was on Mo or a compound.", "In all 26 whole reactions that were checked against tabulated enthalpies (of metal halides, carbonyls and RuO₄), all four methods put the way from the gaseous precursor to the film too far uphill, by a mean 1.6 to 1.9 eV a molecule (47% to 57% of the mean size). Their spread doesn't show this error, and how it's shared among the steps is unknown.", "A random 75 early fragments were searched again, about three times as hard and from another seed. In rev-vdW-DF2 that found a state over 0.1 eV lower (3% of a mean formation energy) in 6 of them, by at most 0.8 eV. The larger ones among them had had about 50 to 65 starts on PET-MAD, where later ones have 112."], "first_starts_that_became_something_else_on_PET-MAD": {"MoO2(CH3)* + I*": 44, "MoO(CH3)I* + O*": 4, "MoO(CH3)* + I* + O*": 4, "MoO2* + CH3* + I*": 1, "others": 1}, "formation_energy_eV": {"reaction": "Mo(solid) + CH4(g) + HI(g) + 2 H2O(g) → MoO2(CH3)I* + 3 H2(g)", "rev-vdW-DF2": -5.25, "r²SCAN+rVV10": -5.65, "optB88-vdW": -5.43, "RPBE": -3.32, "range": "2.33 eV, 47% of their mean size (0.40 eV without RPBE)", "signs": "agree"}, "in_rev-vdW-DF2": {"bonded": "Mo to 6 Mo; C to 1 Mo; H to 1 Mo; I to 2 Mo; O to 2 Mo; O to 3 Mo", "bonds_to_the_slab_Å": {"Mo1–Mo(s)": [2.54, 2.77, 2.79, 2.82, 3.03, 3.24], "C2–Mo(s)": [2.51], "H5–Mo(s)": [2.15], "I6–Mo(s)": [2.83, 2.91], "O7–Mo(s)": [1.98, 2.08], "O8–Mo(s)": [2.04, 2.17, 2.23]}, "own_bonds_Å": {"Mo1–C2": 2.18, "C2–H3": 1.1, "C2–H4": 1.11, "C2–H5": 1.14, "Mo1–I6": 3.11, "Mo1–O7": 2.06, "Mo1–O8": 2.12}, "bader_charge_e": -2.1, "bader_charges_e": {"Mo1": 0.91, "C2": -0.4, "H3": 0.01, "H4": 0.02, "H5": -0.04, "I6": -0.4, "O7": -1.08, "O8": -1.12}, "work_function_eV": {"clean": 4.45, "with_it": 4.39}, "d_band_centre_of_the_bonded_atoms_when_clean_eV": -0.18, "largest_move_of_a_slab_atom_Å": 0.25, "wavenumbers_cm-1": "25 70 105 129 133 181 193 216 285 328 356 388 432 449 486 523 531 677 1192 1281 1353 2517 2838 2995", "poses_and_their_eV_above_it_on_the_structures_mesh": [["Mo to 6 Mo; C to 1 Mo; H to 1 Mo; I to 2 Mo; O to 2 Mo; O to 3 Mo", 0.0], ["Mo to 6 Mo; C to 1 Mo; H to 1 Mo; I to 5 Mo; O to 3 Mo; O to 2 Mo", 0.05], ["Mo to 6 Mo; I to 5 Mo; O to 3 Mo; O to 2 Mo", 0.12]], "structure_Å": "Mo1 0.00 0.00 0.91; C2 -1.05 1.76 1.66; H3 -2.13 1.68 1.81; H4 -0.50 1.67 2.63; H5 -0.86 2.85 1.39; I6 1.32 -2.54 2.12; O7 -1.54 -1.23 1.51; O8 1.48 1.52 0.86; Mo(s) 1.17 -1.86 -1.47; Mo(s) -0.85 0.03 -1.48; Mo(s) 0.04 2.40 -0.51; Mo(s) 2.18 0.46 -0.74; Mo(s) -2.85 -0.70 0.13; Mo(s) -0.80 -2.59 0.12; Mo(s) 1.19 -4.47 0.06; Mo(s) 3.00 2.92 0.02"}, "doubts": ["Some of these results are doubtful; see the notes after them."], "notes_on_the_results": {"doubts": ["In DFT 3 of its 6 starts didn't stay whole, and the lowest of those became MoO2(CH3)* + I*, so this minimum may be a high and short-lived one, whose energy is no guide to how strongly the face binds it."]}, "run_times": ["a search for a fragment's poses with the learned potential PET-MAD (74 atoms): 530 s on 16 vCPUs (AMD EPYC).", "relaxations with a learned potential, and not DFT (74 atoms): 28 s on one shared H100.", "rev-vdW-DF2 relaxation of a slab, 7 runs (66 to 74 atoms): 29 to 452 s each on 16 vCPUs (AMD EPYC, Intel Xeon).", "rev-vdW-DF2 single point on a slab, with a search for lower electronic states, 4 runs (66 to 74 atoms): 16 to 1,414 s each on 16 vCPUs (AMD EPYC, Intel Xeon).", "r²SCAN+rVV10 single point on a slab, with a search for lower electronic states, 2 runs (66 to 74 atoms): 117 to 158 s each on 16 vCPUs (AMD EPYC).", "optB88-vdW single point on a slab, with a search for lower electronic states, 2 runs (66 to 74 atoms): 36 to 111 s each on 16 vCPUs (AMD EPYC, Intel Xeon).", "RPBE single point on a slab, with a search for lower electronic states, 2 runs (66 to 74 atoms): 34 to 46 s each on 16 vCPUs (AMD EPYC).", "rev-vdW-DF2 force constants of an adsorbate by finite differences in the DFT code, 2 runs (74 atoms): 512 to 1,201 s each on 16 vCPUs (AMD EPYC, Intel Xeon)."]}